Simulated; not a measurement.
{"formula": "KLaS2", "space_group": "P6_3/mmc", "property": "spin–orbit splittings at the band edges", "method": {"name": "r²SCAN with spin–orbit coupling", "program": "dft", "known_error": "In our tests on 11 semiconductors with no atom heavier than tellurium, r²SCAN's split-off energies were typically 5% under the measured ones (in Carrier and Wei, arXiv:cond-mat/0403409), while its gaps are usually too narrow, and its spin splittings have had only one test against measurement (Sakano et al., arXiv:1205.3005)."}, "notes": ["The bands, and so the gap, were made self-consistent with spin–orbit coupling, with no atom moved.", "The crystal has an inversion, which with time reversal keeps every level twofold, so no band's spins are split.", "Coordinates of k are in the reciprocal axes of the conventional cell.", "The remaining notes are on the crystal's structure and ground state.", "The gap in r²SCAN+rVV10 is typically 20 to 30% too narrow, by our tests."], "structure": {"cell": {"a": 4.257, "c": 14.67}, "sites": [["K", "2c", "1/3", "2/3", 0.25], ["La", "2a", 0, 0, 0], ["S", "4f", "1/3", "2/3", 0.6055]], "relaxed_in": "r²SCAN+rVV10", "starting_structure": "a calculated one from the Alexandria database"}, "values": {"r²SCAN_gap_without_the_coupling_eV": 2.94, "r²SCAN_gap_with_the_coupling_eV": 2.94, "valence_top_at": "near k = (0.13, 0.12, 0)", "conduction_bottom_at": "M", "valence_spin_splitting_meV": 0, "valence_spin_splitting_coefficient_α_eV_Å": 0, "conduction_spin_splitting_meV": 0, "conduction_spin_splitting_coefficient_α_eV_Å": 0}, "measured": ["Measured on KLaS2 (R-3m): band gap 3.82 eV (doped, band edge in photoluminescence excitation).", "Measured on KLaS2 (R-3m): optical gap 3.82 eV (at room temperature, from the photoluminescence excitation spectrum, on a lightly Eu-doped single crystal)."], "ground_state": {"method": "r²SCAN+rVV10", "program": "dft", "energy_above_hull_meV_per_atom": 10, "magnetic_order": "none"}, "notes_on_the_results": {"notes": ["Without the coupling, neither edge is a threefold level that lies clear of the other bands, so no split-off energy is given.", "The remaining notes are on the crystal's structure and ground state.", "The crystal lies 10 meV per atom above another structure of this formula, a measured one (COD 2105798) in space group R-3m."]}, "run_times": {"this_property": ["r²SCAN single point, 2 runs (8 atoms): 8 s (54 k-points) and 9 s (243 k-points) on 4 vCPUs (Intel Xeon).", "r²SCAN single point with band energies, 3 runs (8 atoms, 54 k-points): from 10 s (bands at 15 k-points) to 20 s (bands at 48 k-points) on 4 vCPUs (Intel Xeon), summing to 40 s.", "r²SCAN+SOC single point with band energies (8 atoms, 54 k-points, with a search for the band edges over many further k-points): 12 s on 16 vCPUs (Intel Xeon).", "Together these used 7.0 vCPU-minutes."]}}